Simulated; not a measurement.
{"formula": "Sc3Ru2Pd", "space_group": "P4/mmm", "property": "orbital make-up of the electronic states", "method": {"name": "r²SCAN, with Löwdin's projections of the states", "program": "our DFT code", "known_error": "In our tests on 61 crystals, our DFT code and VASP agreed within 0.05 eV on a centre and 1 point on a share nine times in ten, but another choice of orbitals often changes a share by 10 to 60% of itself, and typically moves a centre by 0.1 eV, or by 0.3 for an early metal's d and 0.7 for a metal's p."}, "notes": ["Our DFT code projects the states on free atoms' orbitals, made orthogonal by Löwdin's method, and our own script averages over energy, so counts and shares are approximate.", "A shell's centre is the mean energy of the middle 80% of its filled states, over all its element's atoms, and its marks are the means around their 10% and 90% points. Its count includes its share of the bonds, so a formally empty shell has one too.", "Energies are from the Fermi level, and states are counted down to −12 eV, or −17 for Sc 3d. A shell may have gaps between its marks, so its centre is a mean and needn't be a level. Weight in a distant band can pull a mark far out, and the centre too.", "Densities of states are of both spins, and are converged to about 5%, except beside narrow peaks and in dips. Those at the Fermi level are averaged over about 0.1 eV, so beside a steep edge they take in its tail.", "The rest of the states lies in shells that aren't named, such as most elements' outer s, or in no orbital, as between the atoms. Most metals' empty p shells aren't projected on, so their neighbours' counts and shares take in part of that weight.", "The d shell of Sc is wide enough to take in part of the neighbours' states, so its weight in the filled states and at the Fermi level can be too high."], "structure": {"cell": {"a": 3.232, "c": 9.615}, "sites": [["Sc", "1a", 0, 0, 0], ["Sc", "2g", 0, 0, 0.3225], ["Ru", "2h", 0.5, 0.5, 0.1686], ["Pd", "1d", 0.5, 0.5, 0.5]], "relaxed_in": "r²SCAN", "starting_structure": "a calculated one from the Open Quantum Materials Database"}, "values": {"filled_shells": {"Sc 3d": {"electrons_per_atom": 1.8, "centre_eV": -1.96, "lower_mark_eV": -3.7, "upper_mark_eV": -0.4}, "Ru 4d": {"electrons_per_atom": 7.6, "centre_eV": -1.78, "lower_mark_eV": -3.1, "upper_mark_eV": -0.7}, "Pd 4d": {"electrons_per_atom": 9.3, "centre_eV": -3.48, "lower_mark_eV": -4.3, "upper_mark_eV": -2.2}}, "states_at_the_fermi_level_per_eV_per_atom": 0.41, "mean_states_per_eV_per_atom_in_ranges_from_the_fermi_level": {"−1.5 to 0 eV": 1.08, "−0.3 to 0 eV": 0.51, "0 to 0.3 eV": 0.34, "0 to 1.5 eV": 0.42}, "shares_at_the_fermi_level_percent": {"Sc 3d": 50, "Ru 4d": 18, "Pd 4d": 3, "the rest": 29}, "states_at_the_fermi_level_per_eV_per_atom_of_its_element": {"Sc 3d": 0.41, "Ru 4d": 0.22, "Pd 4d": 0.073}}, "ground_state": {"method": "r²SCAN", "program": "our DFT code", "energy_above_hull_meV_per_atom": 0, "magnetic_order": "none"}, "notes_on_the_results": {"notes": ["Within 1.5 eV of the Fermi level the density of states, per eV and atom and averaged over about 0.1 eV, is highest (1.55) at −1.15 eV. Within 1.5 eV of the Fermi level it is lowest (0.24) at +0.55 eV."]}, "run_times": {"this_property": ["Our DFT code, r²SCAN single point with density of states (6 atoms, 484 k-points, 2,800-point k-mesh for the density of states): 32 s on 4 vCPUs (AMD EPYC)."]}}